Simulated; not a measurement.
{"formula": "LaMgFeAl2", "space_group": "P4/mmm", "property": "magnetic ground state among collinear orders", "method": {"name": "r²SCAN", "program": "dft", "known_error": "On metals of V to Ni other than oxides and halides in our tests, it told rightly whether a magnet has a net moment or is an antiferromagnet in 82 of 96, made strong magnets' net moments 14% too large on average, and gave moments to 13 of 22 that have no magnetic order. Its competing phases and elements may have used any of our builds. Put on one zero, their energies agreed within 0.13 meV per atom in nine of ten, but about one magnetic run in fifty ended in another state."}, "notes": ["The moments are spins alone, and a site's is that within a sphere whose radius is about 0.4 of its atom's shortest bond.", "r²SCAN puts the magnetic metals Cr, Fe and Co too low in energy beside many of their compounds, so one that has been made can seem unstable, most of all where that element is among its competing phases.", "Plain r²SCAN's moments in the antiferromagnetic metals that we tested were about right where the measured ones are large, but 1 to 2 μB too high where those are about 2 μB or less. Plain r²SCAN also gives moments, small or large, to many metals that have no magnetic order."], "caution": "Some of these results are doubtful; see the notes after them.", "values": {"magnetic_order": "antiferromagnetic", "kind_of_order_is_decided_in_this_method": true, "net_moment_μB_per_formula_unit": 0.0, "site_moments_μB": {"Fe": [1.8, -1.8]}, "list_of_orders": [{"order": "the ground state's order (spins opposed in all of the Fe–Fe pairs at 4.62 Å and all at 4.80 Å)", "energy_meV_per_magnetic_atom": -151}, {"order": "spins opposed in all of the Fe–Fe pairs at 4.62 Å and none at 4.80 Å", "energy_meV_per_magnetic_atom": -89}, {"order": "spins opposed in half of the Fe–Fe pairs at 4.62 Å and all at 4.80 Å", "energy_meV_per_magnetic_atom": -54}, {"order": "spins opposed in half of the Fe–Fe pairs at 4.62 Å and none at 4.80 Å (1.4 μB on Fe)", "energy_meV_per_magnetic_atom": -35}, {"order": "parallel spins (1.1 μB on Fe)", "energy_meV_per_magnetic_atom": 0}]}, "structure": {"cell": {"a": 4.656, "c": 4.83}, "sites": [["La", "1a", 0, 0, 0], ["Mg", "1c", 0.5, 0.5, 0], ["Fe", "1d", 0.5, 0.5, 0.5], ["Al", "2e", 0, 0.5, 0.5]], "relaxed_in": "r²SCAN", "starting_structure": "a calculated one from the Alexandria database"}, "ground_state": {"method": "r²SCAN", "program": "dft", "energy_above_hull_meV_per_atom": 150}, "notes_on_the_results": {"notes": ["By their coarse meshes of k-points, the list's energies can be several meV off.", "Spins are opposed in all of the Fe–Fe pairs at 4.66 Å and in all at 4.83 Å. The spins form alternating (111) layers, 2.7 Å apart.", "This is the lowest state found from 12 collinear starts. The list's distances and energies, per Fe, are from rougher runs with fewer k-points, on the structure relaxed from parallel spins. With the two compared states relaxed and with the full k-points, this state lies 167 meV per Fe below parallel spins. The list leaves out further states, from +24 up."]}}